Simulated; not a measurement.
{"formula": "LiMg4Os2H13", "space_group": "P6_3/mmc", "property": "point defect", "of": {"defect": "H vacancy", "site": ["H", "2b", 0, 0, 0.25]}, "method": {"name": "HSE06 supercell at one k-point, with the atoms held where r²SCAN left them after a search in PBEsol, and corrected for its size", "program": "VASP 6.6.1, with our DFT code for the band gap and the permittivities, and pydefect 0.10.1 for the correction", "known_error": "Seven anion vacancies' levels were 0.5 eV from measured ones on average."}, "notes": ["Charges from +1 to −1 were calculated, in a supercell of 160 atoms whose images lie 9.4 Å apart. There, at one mean-value k-point, away from Γ, VASP relaxed nine defect structures with PBEsol, and then, with r²SCAN, the best at each charge that the defect held. A relaxation stops, often at its first step in the second functional, once it is predicted to gain under 4 meV more in the first or 8 meV in the second, and that gain is counted. One that runs out of steps may have up to 50 meV left. The size correction (after Kumagai and Oba) uses a static permittivity of 8.5 to 18.9 by axis. Of three sites it is on the one that is lowest at a charge of +1, by 1.67 and 1.74 eV in PBEsol. Its other charges were started only there, and on another site its levels may differ.", "The remaining notes are on the crystal's structure and ground state.", "The gap in r²SCAN is typically 20 to 30% too narrow, by our tests.", "With spin–orbit coupling a gap in r²SCAN is usually too narrow, so it needn't be nearer the real one than the gap without."], "caution": "Some of these results are doubtful; see the notes after them.", "structure": {"cell": {"a": 4.696, "c": 18.359}, "sites": [["Li", "2c", "1/3", "2/3", 0.25], ["Mg", "4e", 0, 0, 0.1493], ["Mg", "4f", "1/3", "2/3", 0.5525], ["Os", "4f", "1/3", "2/3", 0.1046], ["H", "2b", 0, 0, 0.25], ["H", "12k", 0.1648, 0.3296, 0.0514], ["H", "12k", 0.4992, 0.9984, 0.1604]], "relaxed_in": "r²SCAN", "starting_structure": "a calculated one from the Materials Project"}, "values": {"host_band_gap_eV": 4.59, "stable_charges": [1, 0, -1], "further_charges_may_be_stable": true, "transition_levels": [{"charges": "+1/0", "above_valence_band_eV": 3.15, "below_conduction_band_eV": 1.44}, {"charges": "0/-1", "above_valence_band_eV": 3.35, "below_conduction_band_eV": 1.24}]}, "ground_state": {"method": "r²SCAN", "program": "our DFT code", "energy_above_hull_meV_per_atom": 0, "magnetic_order": "none"}, "notes_on_the_results": {"notes": ["VASP then ran HSE06 on three of the defect's structures and on the perfect cell, with the atoms held. Those are the states that were stable in r²SCAN or might become so, and the hybrid hasn't tested any other charge. The valence-band top is the perfect cell's highest level, moved by r²SCAN's step from its k-point to the true top, and the gap of 4.6 eV is HSE06's by our DFT code. These values leave out spin–orbit coupling, which narrows the ground state's gap by 0.13 eV.", "As the Fermi level rises through the gap, the defect's charge seems to go from +1 to 0, then −1. (+1/0) lies 3.15 eV above the valence-band top and 1.44 eV below the conduction-band bottom. (0/−1) lies 3.35 eV above the valence-band top and 1.24 eV below the conduction-band bottom.", "Counting from the valence-band top, the study from r²SCAN's energies, in the same gap, has (+1/0) at 3.16 eV; (0/−1) at 3.48 eV.", "At a charge of +1, its 2 nearest Mg (at first 1.85 Å away) move about 0.3 Å outwards. At a charge of 0, with one unpaired electron and 80% of the atoms' spin on two Mg and six Os, its 2 nearest Mg (at first 1.85 Å away) move about 0.05 Å inwards. At a charge of −1, its 2 nearest Mg (at first 1.85 Å away) move about 0.3 Å inwards.", "The study in r²SCAN has these doubts, which the hybrid hasn't tested. A separate search, for the crystal's doping limits, found this defect lower, with a formation energy at the valence-band top of 3.62 eV at a charge of −1, though perhaps on another site. So a stable charge or a level may be missing or wrong here.", "The charge 0 is stable by only 0.10 eV, which is within this method's error, so it may not be stable at all. In such a compound of Os, HSE06's gap may be too wide as well as too narrow, and the levels' depths err with it."]}, "run_times": {"this_property": ["Our DFT code, HSE06 single point with band energies (40 atoms, 16 k-points, bands at 1 k-point): 35 s on 16 vCPUs (AMD EPYC).", "Our DFT code, r²SCAN single point with band energies (40 atoms, 72 k-points, bands at 4 k-points): 14 s on 4 vCPUs (AMD EPYC).", "Our DFT code, r²SCAN DFPT Γ-point phonons, permittivity and Born charges with their ground state (40 atoms, 50 k-points, further k-points of its own for the field's response): 68 s on 16 vCPUs (AMD EPYC).", "pydefect, finite-size charge corrections, 10 runs: 2 to 6 s each on 4 vCPUs (AMD EPYC), summing to 29 s.", "Its runs, timed or not, include those on the perfect crystal, and the semilocal search for the defect's structures."]}}